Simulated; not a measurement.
{"series": "Ions by the loss of F from MoF₆₋ₙClₙ, in the gas", "what_changes": "the number of F ligands that Cl replaces, n", "about": "These values are gathered from the members' own records, and the series may have further members that aren't given here. A pair of members is compared in the methods that have both. The methods disagree on it if two put it in opposite orders, each by more than any stated margin, and it's otherwise too close to tell if one is within that margin. Signs are counted likewise. A percentage is null where the mean size is within the margin. Agreement between methods doesn't show that they're right.", "quantities": [{"quantity": "the threshold at 0 K of dissociative attachment, with the electron on what is lost, in eV", "methods_and_checks": ["A threshold is the least energy that an electron has to bring for the parts at rest, with no barrier or resonance calculated, and a negative one means that the step gives out energy. Single points in PySCF, in a triple-zeta basis with diffuse functions (quadruple zeta for CCSD(T)), on ωB97X-D3(BJ) structures, with a shared spin–orbit shift and, unless the value is vertical, zero-point energy. A member may never have been made. Each ion has the lowest form that any start reached. Other isomers weren't searched for, and may lie lower. Thresholds of attachment aren't checked against measurements."], "members": [{"member": "e⁻ + MoF6 → MoF5 + F⁻", "ωB97M-V": 0.21, "PBE0-D3(BJ)": 0.38, "r²SCAN-D4": 0.88, "B2GP-PLYP-D3(BJ)": 0.41, "CCSD(T)": 0.36}, {"member": "e⁻ + MoF5Cl → MoF4Cl + F⁻", "ωB97M-V": -0.13, "PBE0-D3(BJ)": 0.08, "r²SCAN-D4": 0.58, "B2GP-PLYP-D3(BJ)": 0.13, "CCSD(T)": 0.05}, {"member": "e⁻ + MoF4Cl2 → MoF3Cl2 + F⁻", "ωB97M-V": -0.33, "PBE0-D3(BJ)": -0.09, "r²SCAN-D4": 0.4, "B2GP-PLYP-D3(BJ)": -0.02, "CCSD(T)": -0.12}, {"member": "e⁻ + MoF3Cl3 → MoF2Cl3 + F⁻", "ωB97M-V": -0.57, "PBE0-D3(BJ)": -0.31, "r²SCAN-D4": 0.18, "B2GP-PLYP-D3(BJ)": -0.18, "CCSD(T)": -0.32}, {"member": "e⁻ + MoF2Cl4 → MoFCl4 + F⁻", "ωB97M-V": -0.7, "PBE0-D3(BJ)": -0.41, "r²SCAN-D4": 0.06, "B2GP-PLYP-D3(BJ)": -0.29, "CCSD(T)": -0.44}, {"member": "e⁻ + MoFCl5 → MoCl5 + F⁻", "note": "CCSD(T) is unsure, since its triples move it by 0.61 eV for this value.", "ωB97M-V": -0.83, "PBE0-D3(BJ)": -0.51, "r²SCAN-D4": -0.03, "B2GP-PLYP-D3(BJ)": -0.36, "CCSD(T)": -0.54}], "agreement": {"margin": 0.05, "all methods": {"on_each_member's_sign": {"agree": 1, "disagree": 4, "too_close_to_tell": 1}, "on_each_pair's_order": {"agree": 15, "disagree": 0}}, "PBE0-D3(BJ) against ωB97M-V": {"on_each_member's_sign": {"agree": 5, "disagree": 1}, "on_each_pair's_order": {"agree": 15, "disagree": 0}, "mean_difference": 0.248, "mean_absolute_difference_as_percent_of_the_mean_size": 53.8, "mean_absolute_difference_in_changes_between_members_as_percent_of_their_mean_size": 14.1}, "r²SCAN-D4 against ωB97M-V": {"on_each_member's_sign": {"agree": 1, "disagree": 4, "too_close_to_tell": 1}, "on_each_pair's_order": {"agree": 15, "disagree": 0}, "mean_difference": 0.737, "mean_absolute_difference_as_percent_of_the_mean_size": 159.6, "mean_absolute_difference_in_changes_between_members_as_percent_of_their_mean_size": 11.5}, "B2GP-PLYP-D3(BJ) against ωB97M-V": {"on_each_member's_sign": {"agree": 4, "disagree": 1, "too_close_to_tell": 1}, "on_each_pair's_order": {"agree": 15, "disagree": 0}, "mean_difference": 0.34, "mean_absolute_difference_as_percent_of_the_mean_size": 73.6, "mean_absolute_difference_in_changes_between_members_as_percent_of_their_mean_size": 26.3}, "CCSD(T) against ωB97M-V": {"on_each_member's_sign": {"agree": 5, "disagree": 0, "too_close_to_tell": 1}, "on_each_pair's_order": {"agree": 15, "disagree": 0}, "mean_difference": 0.223, "mean_absolute_difference_as_percent_of_the_mean_size": 48.4, "mean_absolute_difference_in_changes_between_members_as_percent_of_their_mean_size": 13.7}}}, {"quantity": "the threshold at 0 K of dissociative ionisation, in eV", "methods_and_checks": ["A threshold is the least energy that an electron has to bring for the parts at rest, with no barrier or resonance calculated, and a negative one means that the step gives out energy. Single points in PySCF, in a triple-zeta basis with diffuse functions (quadruple zeta for CCSD(T)), on ωB97X-D3(BJ) structures, with a shared spin–orbit shift and, unless the value is vertical, zero-point energy. A member may never have been made. Each ion has the lowest form that any start reached. Other isomers weren't searched for, and may lie lower. The check that follows covers only the members that are marked as within it. On 16 measured thresholds of dissociative ionisation (of halomethanes, three hydrides and three carbonyls), ωB97M-V is off by a mean of 0.25 eV (2.1%), which passes the limit of 3% that was set beforehand, as do its trends."], "members": [{"member": "e⁻ + MoF6 → MoF5⁺ + F + 2 e⁻", "ωB97M-V": 13.77, "PBE0-D3(BJ)": 13.67, "r²SCAN-D4": 13.84, "B2GP-PLYP-D3(BJ)": 13.74, "CCSD(T)": 13.8}, {"member": "e⁻ + MoF5Cl → MoF4Cl⁺ + F + 2 e⁻", "ωB97M-V": 13.15, "PBE0-D3(BJ)": 13.06, "r²SCAN-D4": 13.25, "B2GP-PLYP-D3(BJ)": 13.11, "CCSD(T)": 13.17}, {"member": "e⁻ + MoF4Cl2 → MoF3Cl2⁺ + F + 2 e⁻", "ωB97M-V": 12.75, "PBE0-D3(BJ)": 12.67, "r²SCAN-D4": 12.9, "B2GP-PLYP-D3(BJ)": 12.7, "CCSD(T)": 12.77}, {"member": "e⁻ + MoF3Cl3 → MoF2Cl3⁺ + F + 2 e⁻", "ωB97M-V": 12.33, "PBE0-D3(BJ)": 12.27, "r²SCAN-D4": 12.5, "B2GP-PLYP-D3(BJ)": 12.3, "CCSD(T)": 12.36}, {"member": "e⁻ + MoF2Cl4 → MoFCl4⁺ + F + 2 e⁻", "ωB97M-V": 12.18, "PBE0-D3(BJ)": 12.1, "r²SCAN-D4": 12.35, "B2GP-PLYP-D3(BJ)": 12.08, "CCSD(T)": 12.18}, {"member": "e⁻ + MoFCl5 → MoCl5⁺ + F + 2 e⁻", "ωB97M-V": 11.97, "PBE0-D3(BJ)": 11.88, "r²SCAN-D4": 12.14, "B2GP-PLYP-D3(BJ)": 11.87, "CCSD(T)": 11.97}], "agreement": {"margin": 0.05, "all methods": {"on_each_member's_sign": {"agree": 6, "disagree": 0}, "on_each_pair's_order": {"agree": 15, "disagree": 0}}, "PBE0-D3(BJ) against ωB97M-V": {"on_each_member's_sign": {"agree": 6, "disagree": 0}, "on_each_pair's_order": {"agree": 15, "disagree": 0}, "mean_difference": -0.0833, "mean_absolute_difference_as_percent_of_the_mean_size": 0.7, "mean_absolute_difference_in_changes_between_members_as_percent_of_their_mean_size": 1.9}, "r²SCAN-D4 against ωB97M-V": {"on_each_member's_sign": {"agree": 6, "disagree": 0}, "on_each_pair's_order": {"agree": 15, "disagree": 0}, "mean_difference": 0.138, "mean_absolute_difference_as_percent_of_the_mean_size": 1.1, "mean_absolute_difference_in_changes_between_members_as_percent_of_their_mean_size": 5.9}, "B2GP-PLYP-D3(BJ) against ωB97M-V": {"on_each_member's_sign": {"agree": 6, "disagree": 0}, "on_each_pair's_order": {"agree": 15, "disagree": 0}, "mean_difference": -0.0583, "mean_absolute_difference_as_percent_of_the_mean_size": 0.5, "mean_absolute_difference_in_changes_between_members_as_percent_of_their_mean_size": 4.6}, "CCSD(T) against ωB97M-V": {"on_each_member's_sign": {"agree": 6, "disagree": 0}, "on_each_pair's_order": {"agree": 15, "disagree": 0}, "mean_difference": 0.0167, "mean_absolute_difference_as_percent_of_the_mean_size": 0.1, "mean_absolute_difference_in_changes_between_members_as_percent_of_their_mean_size": 1.9}}}, {"quantity": "the threshold at 0 K of dissociative attachment, with the electron on what remains, in eV", "methods_and_checks": ["A threshold is the least energy that an electron has to bring for the parts at rest, with no barrier or resonance calculated, and a negative one means that the step gives out energy. Single points in PySCF, in a triple-zeta basis with diffuse functions (quadruple zeta for CCSD(T)), on ωB97X-D3(BJ) structures, with a shared spin–orbit shift and, unless the value is vertical, zero-point energy. A member may never have been made. Each ion has the lowest form that any start reached. Other isomers weren't searched for, and may lie lower. Thresholds of attachment aren't checked against measurements."], "members": [{"member": "e⁻ + MoF6 → MoF5⁻ + F", "note": "CCSD(T) is unsure, since its triples move it by 1.05 eV for this value.", "ωB97M-V": 0.19, "PBE0-D3(BJ)": 0.43, "r²SCAN-D4": 1.28, "B2GP-PLYP-D3(BJ)": 0.52, "CCSD(T)": 0.34}, {"member": "e⁻ + MoF5Cl → MoF4Cl⁻ + F", "note": "CCSD(T) is unsure, since its triples move it by 1.11 eV for this value.", "ωB97M-V": -0.5, "PBE0-D3(BJ)": -0.2, "r²SCAN-D4": 0.65, "B2GP-PLYP-D3(BJ)": -0.04, "CCSD(T)": -0.26}, {"member": "e⁻ + MoF4Cl2 → MoF3Cl2⁻ + F", "note": "CCSD(T) is unsure, since its triples move it by 1.14 eV for this value.", "ωB97M-V": -0.79, "PBE0-D3(BJ)": -0.44, "r²SCAN-D4": 0.39, "B2GP-PLYP-D3(BJ)": -0.23, "CCSD(T)": -0.5}, {"member": "e⁻ + MoF3Cl3 → MoF2Cl3⁻ + F", "note": "ωB97M-V is 0.38 eV from CCSD(T) for this value, so the main value is unsure. CCSD(T) is unsure, since its triples move it by 1.20 eV for this value.", "ωB97M-V": -1.36, "PBE0-D3(BJ)": -0.95, "r²SCAN-D4": -0.14, "B2GP-PLYP-D3(BJ)": -0.67, "CCSD(T)": -0.99}, {"member": "e⁻ + MoF2Cl4 → MoFCl4⁻ + F", "note": "ωB97M-V is 0.43 eV from CCSD(T) for this value, so the main value is unsure. CCSD(T) is unsure, since its triples move it by 1.21 eV for this value.", "ωB97M-V": -1.6, "PBE0-D3(BJ)": -1.15, "r²SCAN-D4": -0.36, "B2GP-PLYP-D3(BJ)": -0.82, "CCSD(T)": -1.18}, {"member": "e⁻ + MoFCl5 → MoCl5⁻ + F", "note": "ωB97M-V is 0.49 eV from CCSD(T) for this value, so the main value is unsure. CCSD(T) is unsure, since its triples move it by 1.24 eV for this value.", "ωB97M-V": -1.89, "PBE0-D3(BJ)": -1.39, "r²SCAN-D4": -0.63, "B2GP-PLYP-D3(BJ)": -0.99, "CCSD(T)": -1.39}], "agreement": {"margin": 0.05, "all methods": {"on_each_member's_sign": {"agree": 4, "disagree": 2}, "on_each_pair's_order": {"agree": 15, "disagree": 0}}, "PBE0-D3(BJ) against ωB97M-V": {"on_each_member's_sign": {"agree": 6, "disagree": 0}, "on_each_pair's_order": {"agree": 15, "disagree": 0}, "mean_difference": 0.375, "mean_absolute_difference_as_percent_of_the_mean_size": 35.5, "mean_absolute_difference_in_changes_between_members_as_percent_of_their_mean_size": 12.7}, "r²SCAN-D4 against ωB97M-V": {"on_each_member's_sign": {"agree": 4, "disagree": 2}, "on_each_pair's_order": {"agree": 15, "disagree": 0}, "mean_difference": 1.19, "mean_absolute_difference_as_percent_of_the_mean_size": 112.8, "mean_absolute_difference_in_changes_between_members_as_percent_of_their_mean_size": 8.1}, "B2GP-PLYP-D3(BJ) against ωB97M-V": {"on_each_member's_sign": {"agree": 5, "disagree": 0, "too_close_to_tell": 1}, "on_each_pair's_order": {"agree": 15, "disagree": 0}, "mean_difference": 0.62, "mean_absolute_difference_as_percent_of_the_mean_size": 58.8, "mean_absolute_difference_in_changes_between_members_as_percent_of_their_mean_size": 27.6}, "CCSD(T) against ωB97M-V": {"on_each_member's_sign": {"agree": 6, "disagree": 0}, "on_each_pair's_order": {"agree": 15, "disagree": 0}, "mean_difference": 0.328, "mean_absolute_difference_as_percent_of_the_mean_size": 31.1, "mean_absolute_difference_in_changes_between_members_as_percent_of_their_mean_size": 16.6}}}]}